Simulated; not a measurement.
{"formula": "BiInO3", "space_group": "R3c", "property": "second-order optical susceptibility", "method": {"name": "r²SCAN perturbation theory to third order, for the electrons at low frequency with the ions held", "program": "The DFT code, with our own scripts for the figures over directions", "known_error": "In our tests on 17 crystals with gaps over 1.5 eV in r²SCAN, a main entry was typically 15% from the one measured with infrared light and at worst 3 times it, in NaNO₂, and small entries were far rougher."}, "notes": ["The response has local fields but no excitons, and keeps r²SCAN's own gap, which is about 3.8 eV on its k-mesh, though a mesh can miss the band edges.", "d is half of χ⁽²⁾, in Voigt's notation with x along a and z along c. Symmetry, and Kleinman's at low frequency, gives the entries that aren't listed, and all change sign in the inverted crystal.", "A powder's d is Kurtz and Perry's root mean square over orientations, which ignores phase matching. The largest d is a size, without its sign.", "Where a cation has a lone pair, as Pb, Bi and Sn can, r²SCAN can greatly overstate the polar distortion, as it did in PbTiO₃ and Sn₂P₂S₆.", "The tests that give the known error had no compound of Bi.", "The values leave out spin–orbit coupling.", "The remaining notes are on the crystal's structure and ground state.", "With spin–orbit coupling a gap in r²SCAN is usually too narrow, so it needn't be nearer the real one than the gap without."], "values": {"powder_d_pm_per_V": 7.79, "largest_d_with_pump_and_harmonic_polarised_alike_pm_per_V": 10.1, "light_polarised_for_that_d": "at θ = 52° from z and φ = −30° from x", "d_pm_per_V": {"d31": -6.86, "d33": -5.0, "d22": -2.2}, "refractive_indices_for_light_polarised": {"across c": 2.335, "along c": 2.256}, "miller_ratio_pm_per_V": 0.096}, "structure": {"cell": {"a": 5.862, "c": 14.612}, "sites": [["Bi", "6a", 0, 0, 0], ["In", "6a", 0, 0, 0.2165], ["O", "18b", 0.0931, 0.3679, 0.2753]], "relaxed_in": "r²SCAN", "starting_structure": "a calculated one from the Alexandria database"}, "ground_state": {"method": "r²SCAN", "program": "dft", "energy_above_hull_meV_per_atom": 31, "magnetic_order": "none"}, "notes_on_the_results": {"notes": ["Miller's ratio is the powder's d over the cube of the mean linear susceptibility. The run bounds its own numerical error at 0.02 pm/V in an entry of d.", "The remaining notes are on the crystal's structure and ground state.", "Without spin–orbit coupling, a wide gap in r²SCAN of an oxide of Bi is typically within about 10% of the measured edge of absorption."]}, "run_times": {"this_property": ["r²SCAN DFPT Raman tensors and χ⁽²⁾ with their ground state (10 atoms, 3×3×3 k-mesh, 5×5×5 k-mesh for the density and further k-points of its own for the field's response): 30 s on 16 vCPUs (AMD EPYC)."]}}